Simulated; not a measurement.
{"formula": "TiRhSn", "space_group": "P6_3/mmc", "property": "magnetic moments under pressure", "method": {"name": "r²SCAN, from cells of slightly less and more volume with the shape and atoms relaxed, at 0 K", "program": "dft", "known_error": "In our tests of r²SCAN on three strongly magnetic metals, the net moment's fall with pressure was within 12% of the measured one in two of them, but three times too small in YFe₂, and in 29 crystals whose d ln m/d ln V was 1 or more, another meta-GGA found no magnetic order in half, and typically differed by a factor of two in the rest."}, "notes": ["The values leave out spin–orbit coupling.", "The remaining notes are on the crystal's structure and ground state.", "r²SCAN puts grey tin, the reference for Sn, about 0.1 eV per atom too far below white tin, the metal (against the real difference in Mehl et al., arXiv:2010.07168). So a metal's formation energy can be about 0.1 eV too high for each Sn atom, as our fit to measured intermetallics also finds, with a wide scatter. That changes its energy above the hull only where elemental Sn is a competing phase."], "caution": "The crystal's structure or ground state is in some doubt; see the notes after the results.", "values": {"log_moment_slope_with_log_volume": 6.99, "hydrostatic_bulk_modulus_GPa": 158}, "structure": {"cell": {"a": 4.568, "c": 5.575}, "sites": [["Ti", "2a", 0, 0, 0], ["Rh", "2c", "1/3", "2/3", 0.25], ["Sn", "2d", "1/3", "2/3", 0.75]], "relaxed_in": "r²SCAN", "starting_structure": "a calculated one from the Alexandria database"}, "ground_state": {"method": "r²SCAN", "program": "dft", "energy_above_hull_meV_per_atom": 74, "magnetic_order": "antiferromagnetic"}, "notes_on_the_results": {"notes": ["With 2% less and more volume (steps of 0.02 in ln V), and the shape and atoms relaxed, in the same magnetic order, the pressure changes by +3.31 and −3.00 GPa, which is a bulk modulus of 158 GPa. Each 1% of volume changes a by 0.26% and c by 0.47%.", "The integral of the spin density's size, which is 0.16 μB per atom, changes by −14.57% when squeezed and by +13.40% when stretched, so d ln m/d ln V is 6.99.", "The remaining notes are on the crystal's structure and ground state.", "Another structure of this formula, one from Alexandria in space group Cm, lies 65 meV per atom below the crystal.", "Only some starts reach its moments, and DFT often gives such a metal moments that the real one lacks, so this one's may not be real.", "In its magnetic order, a distortion shifts atoms by up to 0.01 Å, which is averaged out in the structure that is given."]}, "run_times": {"this_property": ["r²SCAN relaxation in a fixed cell, 5 runs (12 atoms, 605 k-points, spin-polarised): from 31 s (1 step) to 73 s (3 steps) on 16 vCPUs (Intel Xeon), summing to 4.1 min."]}}